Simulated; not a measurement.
{"formula": "Ag2AlSbS4", "space_group": "P1", "property": "Raman spectrum", "method": {"name": "harmonic modes at Γ, from force constants, Born charges and Raman tensors by perturbation theory in r²SCAN, with Placzek's formula for a powder's areas at 532 nm and 300 K, off resonance", "program": "The DFT code, with our own scripts for the modes, their symmetries and their areas", "known_error": "In our tests on 40 insulators, half of 110 measured Raman lines were met within 1.4%, and nine in ten within 7%; the line of largest area was the one that is measured strongest in 8 of 10 crystals (whose spectra we took from memory), and no efficiency was set against a measured one."}, "notes": ["Strongest means of largest area. Widths aren't calculated, and a narrow line may stand taller.", "Only a few kinds of bond are examined in naming a mode's motion, so it may also stretch others.", "Stability away from Γ wasn't calculated.", "The values leave out spin–orbit coupling.", "The remaining notes are on the crystal's structure and ground state.", "r²SCAN puts Cu's and Ag's filled d levels too high, so such a compound's gap is typically 0.6 to 1.1 eV too narrow, and can close."], "caution": "Some of these results are doubtful; see the notes after them.", "structure": {"cell": {"a": 5.236, "b": 6.054, "c": 6.689, "alpha": 107.03, "beta": 114.08, "gamma": 91.05}, "sites": [["Ag", "1a", 0, 0, 0], ["Ag", "1a", 0.1955, 0.7366, 0.4715], ["Al", "1a", 0.7228, 0.2646, 0.52], ["Sb", "1a", 0.5446, 0.5144, 1.0092], ["S", "1a", 0.0645, 0.5931, 0.7588], ["S", "1a", 0.3604, 0.3904, 0.2597], ["S", "1a", 0.5554, 1.1181, 0.7234], ["S", "1a", 0.8178, 0.9659, 0.2942]], "relaxed_in": "r²SCAN", "starting_structure": "a calculated one from the Alexandria database"}, "values": {"lines_allowed_by_symmetry": 21, "strongest_line_cm-1": 265, "strongest_line_percent_of_area": 13, "strongest_line_efficiency_1e-9_per_cm_per_sr": 1900, "total_efficiency_1e-9_per_cm_per_sr": 14000, "lines": [{"frequency_cm-1": 38, "symmetry": "A", "area_percent_of_strongest": null, "kinetic_energy_and_motion": "Ag 86%"}, {"frequency_cm-1": 41, "symmetry": "A", "area_percent_of_strongest": null, "kinetic_energy_and_motion": "Ag 77%"}, {"frequency_cm-1": 55, "symmetry": "A", "area_percent_of_strongest": 28, "kinetic_energy_and_motion": "Ag 78%, Sb 15%"}, {"frequency_cm-1": 63, "symmetry": "A", "area_percent_of_strongest": 69, "kinetic_energy_and_motion": "Ag 59%, Sb 27%"}, {"frequency_cm-1": 78, "symmetry": "A", "area_percent_of_strongest": 36, "kinetic_energy_and_motion": "Ag 45%, Sb 37%"}, {"frequency_cm-1": 83, "symmetry": "A", "area_percent_of_strongest": 28, "kinetic_energy_and_motion": "Ag 51%, Sb 36%"}, {"frequency_cm-1": 129, "symmetry": "A", "area_percent_of_strongest": 83, "kinetic_energy_and_motion": "S 51%, Sb 28%"}, {"frequency_cm-1": 149, "symmetry": "A", "area_percent_of_strongest": 28, "kinetic_energy_and_motion": "S 52%, Sb 26%"}, {"frequency_cm-1": 156, "symmetry": "A", "area_percent_of_strongest": 28, "kinetic_energy_and_motion": "S 51%, Al 19%, Ag 17%"}, {"frequency_cm-1": 192, "symmetry": "A", "area_percent_of_strongest": 33, "kinetic_energy_and_motion": "S 83%; bends AlS₄ groups"}, {"frequency_cm-1": 198, "symmetry": "A", "area_percent_of_strongest": 18, "kinetic_energy_and_motion": "S 82%; turns AlS₄ groups"}, {"frequency_cm-1": 208, "symmetry": "A", "area_percent_of_strongest": 45, "kinetic_energy_and_motion": "S 86%; stretches Ag–S"}, {"frequency_cm-1": 214, "symmetry": "A", "area_percent_of_strongest": 33, "kinetic_energy_and_motion": "S 85%; bends AlS₄ groups"}, {"frequency_cm-1": 241, "symmetry": "A", "area_percent_of_strongest": 24, "kinetic_energy_and_motion": "S 86%; bends AlS₄ groups"}, {"frequency_cm-1": 265, "symmetry": "A", "area_percent_of_strongest": 100, "kinetic_energy_and_motion": "S 91%; bends AlS₄ groups"}, {"frequency_cm-1": 274, "symmetry": "A", "area_percent_of_strongest": 43, "kinetic_energy_and_motion": "S 86%; bends AlS₄ groups"}, {"frequency_cm-1": 287, "symmetry": "A", "area_percent_of_strongest": 87, "kinetic_energy_and_motion": "S 88%; stretches Sb–S"}, {"frequency_cm-1": 329, "symmetry": "A", "area_percent_of_strongest": 36, "kinetic_energy_and_motion": "S 88%; stretches Al–S"}, {"frequency_cm-1": 367, "symmetry": "A", "area_percent_of_strongest": 9, "kinetic_energy_and_motion": "Al 52%, S 48%; stretches Al–S antisymmetrically"}, {"frequency_cm-1": 420, "symmetry": "A", "area_percent_of_strongest": 38, "kinetic_energy_and_motion": "Al 58%, S 42%; stretches Al–S antisymmetrically"}, {"frequency_cm-1": 461, "symmetry": "A", "area_percent_of_strongest": 13, "kinetic_energy_and_motion": "Al 58%, S 41%; stretches Al–S antisymmetrically"}], "optical_modes_by_where_symmetry_allows_them": {"Raman and infrared": "21A"}, "mean_electronic_permittivity": 7.44}, "ground_state": {"method": "r²SCAN", "program": "dft", "energy_above_hull_meV_per_atom": 92, "magnetic_order": "none"}, "notes_on_the_results": {"notes": ["Its lines under 50 cm⁻¹ aren't counted among the strongest, in the shares or in the efficiencies. They lie close to the laser's own line, and their areas go nearly as the inverse square of an unsure frequency. As calculated, and in percent of the strongest line above 50 cm⁻¹, those areas are 29 at 38 and 30 at 41 cm⁻¹.", "The line at 287 cm⁻¹ is 87% as strong as the strongest, so a small error could make them change places.", "In the vibration at 265 cm⁻¹, with the largest move of an atom taken as 0.1 Å, the first-order changes of length include 0.00 to +0.02 Å for Al–S (2.20 to 2.32 Å long, and changing most at 2.31), −0.05 to +0.11 Å for Sb–S (2.52 to 2.78 Å long, and changing most at 2.54) and −0.08 to +0.04 Å for Ag–S (2.53 to 2.64 Å long, and changing most at 2.59).", "For the three strongest lines above 50 cm⁻¹, the sites with at least 15% of the kinetic energy are: S1 (43%) and S3 (24%) in the A line at 265 cm⁻¹; S2 (70%) in the A line at 287 cm⁻¹; Sb (28%) and S4 (27%) in the A line at 129 cm⁻¹. An element's sites are numbered in the structure's order.", "With a least direct gap of only 1.63 eV in r²SCAN, the Raman strengths are rough, and in our test a gap of 1.2 eV gave ZnO the wrong strongest line. They grow fast as a gap narrows, so any error in the gap shows in them, and a laser of 2.33 eV that is near the real gap, or above it, gives other strengths, by resonance.", "Polar modes are given at their transverse frequencies, with only the Raman area that is scattered within about 15 cm⁻¹ of those. Their longitudinal and oblique waves scatter at other frequencies, up to 494 cm⁻¹, and are left out of the lines, the total and the shares.", "The remaining notes are on the crystal's structure and ground state.", "The crystal's relaxation moved far from the starting structure."]}, "run_times": {"this_property": ["r²SCAN DFPT Γ-point phonons, permittivity and Born charges with their ground state (8 atoms, 96 k-points, further k-points of its own for the field's response): 95 s on 16 vCPUs (Intel Xeon).", "r²SCAN DFPT Raman tensors and χ⁽²⁾ with their ground state (8 atoms, 80 k-points, 252-point k-mesh for the density and further k-points of its own for the field's response): 4.4 min on 16 vCPUs (Intel Xeon).", "Together these used 95 vCPU-minutes."]}}